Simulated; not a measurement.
{"formula": "NaPrO2", "space_group": "I4_1/amd", "property": "Raman spectrum", "method": {"name": "harmonic modes at Γ, from force constants, Born charges and Raman tensors by perturbation theory in r²SCAN, with Placzek's formula for a powder's areas at 532 nm and 300 K, off resonance", "program": "Our DFT code, with our own scripts for the modes, their symmetries and their areas", "known_error": "In our tests on 40 insulators, half of 110 measured Raman lines were met within 1.4%, and nine in ten within 7%; the line of largest area was the one that is measured strongest in 8 of 10 crystals (whose spectra we took from memory), and no efficiency was set against a measured one."}, "notes": ["Strongest means of largest area. Widths aren't calculated, and a narrow line may stand taller.", "Only a few kinds of bond are examined in naming a mode's motion, so it may also stretch others.", "Our tests of these vibrations against measurement had no crystal with a partly filled 4f shell in the core.", "The remaining notes are on the crystal's structure and ground state.", "Pr is calculated as trivalent, with its 4f electrons held in the core, so their moment and levels are left out. Its PAW file is pslibrary's, regenerated with an added f projector that was set by agreement with VASP.", "Pr's filled 4f level can really lie above the anions' bands, and narrow the gap greatly.", "The gap in r²SCAN is usually too narrow, unless a real 4f level lies inside it."], "caution": "The crystal's structure or ground state is in some doubt; see the notes after the results.", "structure": {"origin_choice": 2, "cell": {"a": 4.784, "c": 11.135}, "sites": [["Na", "4a", 0, 0.75, 0.125], ["Pr", "4b", 0, 0.25, 0.375], ["O", "8e", 0, 0.25, 0.156]], "relaxed_in": "r²SCAN", "starting_structure": "a calculated one from the Materials Project"}, "values": {"lines_allowed_by_symmetry": 8, "strongest_line_cm-1": 386, "strongest_line_percent_of_area": 45, "strongest_line_efficiency_1e-9_per_cm_per_sr": 140, "total_efficiency_1e-9_per_cm_per_sr": 320, "lines": [{"frequency_cm-1": 86, "symmetry": "B1g", "area_percent_of_strongest": 1, "kinetic_energy_and_motion": "Na 87%"}, {"frequency_cm-1": 114, "symmetry": "Eg", "area_percent_of_strongest": 30, "kinetic_energy_and_motion": "Pr 84%"}, {"frequency_cm-1": 194, "symmetry": "B1g", "area_percent_of_strongest": 16, "kinetic_energy_and_motion": "Pr 92%"}, {"frequency_cm-1": 204, "symmetry": "Eg", "area_percent_of_strongest": 9, "kinetic_energy_and_motion": "O 47%, Na 38%"}, {"frequency_cm-1": 250, "symmetry": "Eg", "area_percent_of_strongest": "<1", "kinetic_energy_and_motion": "Na 52%, O 47%; stretches Na–O"}, {"frequency_cm-1": 362, "symmetry": "A1g", "area_percent_of_strongest": 57, "kinetic_energy_and_motion": "O 100%; stretches Pr–O"}, {"frequency_cm-1": 369, "symmetry": "B1g", "area_percent_of_strongest": 7, "kinetic_energy_and_motion": "O 92%; stretches Pr–O"}, {"frequency_cm-1": 386, "symmetry": "Eg", "area_percent_of_strongest": 100, "kinetic_energy_and_motion": "O 99%; stretches Pr–O"}], "optical_modes_by_where_symmetry_allows_them": {"Raman": "A1g + 3B1g + 4Eg", "infrared": "2A2u + 3Eu", "neither Raman nor infrared": "B2u"}, "mean_electronic_permittivity": 3.68}, "ground_state": {"method": "r²SCAN", "program": "our DFT code", "energy_above_hull_meV_per_atom": 0, "magnetic_order_without_4f_moments": "none"}, "notes_on_the_results": {"notes": ["A separate calculation of its harmonic spectrum, by frozen waves, found no imaginary mode at its own wavevectors.", "The remaining notes are on the crystal's structure and ground state.", "Learned potentials relaxed some other structures of this formula and put them higher, and DFT didn't calculate them, so one may still be lower."]}, "run_times": {"this_property": ["Our DFT code, r²SCAN DFPT Γ-point phonons, permittivity and Born charges with their ground state (8 atoms, 75 k-points, 144-point k-mesh for the field's response in a reduced basis, 384-point k-mesh for the sum of the electric susceptibility): 3.3 min on 4 vCPUs (AMD EPYC).", "Our DFT code, r²SCAN DFPT Raman tensors and χ⁽²⁾ with their ground state (8 atoms, 4×4×4 k-mesh, 288-point k-mesh for the field's response in a reduced basis): 3.5 min on 16 vCPUs (AMD EPYC).", "Together these used 69 vCPU-minutes."]}}